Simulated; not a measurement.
{"formula": "Na2LiGaF6", "space_group": "P2_1/c", "property": "band gap", "method": {"name": "HSE06, without phonons or spin–orbit coupling, but for the values that name the coupling", "program": "dft"}, "notes": ["Coordinates of k are in the reciprocal axes of the conventional cell."], "caution": "The crystal's structure or ground state is in some doubt; see the notes after the results.", "values": {"band_gap_eV": 8.97, "gap_type": "indirect", "valence_top_at": "zone-boundary point k = (0.5, 0, 0)", "conduction_bottom_at": "Γ", "least_direct_gap_eV": 9.0, "least_direct_gap_at": "Γ", "band_gap_with_spin_orbit_eV": 8.96}, "structure": {"cell": {"a": 5.281, "b": 5.446, "c": 9.18, "beta": 124.8}, "sites": [["Na", "4e", 0.2345, 0.0549, 0.7491], ["Li", "2a", 0, 0, 0], ["Ga", "2d", 0.5, 0, 0.5], ["F", "4e", 0.1647, 0.1952, 0.454], ["F", "4e", 0.2594, 0.7137, 0.45], ["F", "4e", 0.3508, 0.0285, 0.2582]], "relaxed_in": "r²SCAN", "starting_structure": "a calculated one from the Alexandria database"}, "ground_state": {"method": "r²SCAN", "program": "dft", "energy_above_hull_meV_per_atom": 0, "band_gap_eV": 7.52, "magnetic_order": "none"}, "notes_on_the_results": {"notes": ["The gap with spin–orbit coupling is HSE06's, less the 0.01 eV that the coupling takes from the gap in r²SCAN on this structure.", "The remaining notes are on the crystal's structure and ground state.", "Learned potentials relaxed some other structures of this formula and put them higher, and DFT didn't calculate them, so one may still be lower."], "on_the_method": {"known_error": "In our tests on 19 halides to which it gave over 6 eV, HSE06 was 2 eV narrower than the measured gap on average."}}, "run_times": {"this_property": ["HSE06 single point with band energies (20 atoms, 24 k-points, bands at 5 k-points): 14 s on 16 vCPUs (Intel Xeon).", "r²SCAN+SOC single point with band energies (20 atoms, 48 k-points, with a search for the band edges over many further k-points): 17 s on 16 vCPUs (Intel Xeon).", "Together these used 8.3 vCPU-minutes.", "Of these, the runs added for a study of the band edges with spin–orbit coupling (methods run: r²SCAN+SOC) used 4.5 vCPU-minutes.", "A calculation may also rest on runs that weren't added for it."]}}